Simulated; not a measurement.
{"formula": "La2Pd3Cu2", "space_group": "Cmcm", "property": "plasma frequency and Fermi velocity", "method": {"name": "r²SCAN", "program": "The DFT code and BoltzTraP2 26.3.1", "known_error": "In our tests on 28 metals, its plasma frequencies missed the measured ones by 13% in the median and were mostly too high, most of all in the magnets Fe and FeSn, at 1.7 and 2.6 times the measured."}, "notes": ["BoltzTraP2 interpolated the bands from 2299 irreducible k-points. The sums over the Fermi surface are at 300 K, without spin–orbit coupling. The plasma frequency is Drude's, unscreened. All electrons are taken to have one mean free path λ, which isn't calculated. Correlations that make electrons heavier are left out."], "structure": {"cell": {"a": 4.134, "b": 18.92, "c": 7.25}, "sites": [["La", "4c", 0, 0.0667, 0.25], ["La", "4c", 0, 0.8406, 0.25], ["Pd", "4c", 0, 0.2218, 0.25], ["Pd", "8f", 0, 0.4342, 0.0606], ["Cu", "8f", 0, 0.3023, 0.5537]], "relaxed_in": "r²SCAN", "starting_structure": "a calculated one from the Alexandria database"}, "values": {"plasma_frequency_eV": 2.97, "rms_fermi_velocity_1e5_m_per_s": 4.15, "resistivity_times_mean_free_path_1e-16_ohm_m2": 24.0, "lowest_plasma_frequency_eV": 2.52, "highest_plasma_frequency_eV": 3.34, "resistivity_times_mean_free_path_along_best_axis_1e-16_ohm_m2": 19.3, "resistivity_times_mean_free_path_along_worst_axis_1e-16_ohm_m2": 32.0}, "ground_state": {"method": "r²SCAN", "program": "dft", "energy_above_hull_meV_per_atom": 58, "magnetic_order": "none"}, "notes_on_the_results": {"notes": ["The plasma frequency is 3.34 eV along a, 2.99 along c and 2.52 along b, with a root mean square of 2.97. On their own k-mesh, these sums have 0.40 states per eV and atom at the Fermi level.", "The resistivity times λ is 19.3 × 10⁻¹⁶ Ω m² along a, 23.9 along c and 32.0 along b, with a harmonic mean of 24.0."]}, "run_times": {"this_property": ["r²SCAN single point with band energies, 13 runs (14 atoms, 200 k-points): from 22 s (bands at 62 k-points) to 62 s (bands at 320 k-points) on 16 vCPUs, summing to 7.4 min.", "BoltzTraP2, band interpolation and Boltzmann transport, 5 runs (14 atoms, 9 bands): from 2 s (62 irreducible k-points) to 29 s (2,299 irreducible k-points) on 4 vCPUs (Intel Xeon), summing to 45 s.", "Together these used 2.0 vCPU-hours."]}}